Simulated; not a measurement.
{"formula": "TiRuIrGa", "space_group": "F-43m", "property": "Mössbauer parameters", "of": {"nucleus": "193Ir"}, "method": {"name": "r²SCAN", "program": "dft", "known_error": "In our tests its isomer shifts missed 7 measured ones by 0.12 mm/s on average, of a range of 2.5, but none was in an alloy."}, "notes": ["The parameters are for atoms at rest. They are calculated with harder PAW data than usual. Velocities are for the γ ray of 73 keV.", "The isomer shift is against Ir metal, from the density at the nucleus by a straight line that is fitted to the measured shifts of 7 sites. So few sites make the known error itself unsure, and five of them are complex ions, which we calculated in salts of our own choice.", "The values leave out spin–orbit coupling.", "The remaining notes are on the crystal's structure and ground state.", "The ground state's two gaps alone don't show whether spin–orbit coupling has inverted the bands.", "In an intermetallic compound, boride, carbide or silicide of a transition metal, the gap in r²SCAN can be too wide as well as too narrow."], "values": {"sites": {"Ir": {"isomer_shift_mm_per_s": -0.01, "quadrupole_splitting_mm_per_s": 0}}}, "structure": {"cell": {"a": 6.073}, "sites": [["Ti", "4a", 0, 0, 0], ["Ru", "4c", 0.25, 0.25, 0.25], ["Ir", "4d", 0.75, 0.75, 0.75], ["Ga", "4b", 0.5, 0.5, 0.5]], "relaxed_in": "r²SCAN", "starting_structure": "a calculated one from the Open Quantum Materials Database"}, "ground_state": {"method": "r²SCAN", "program": "dft", "energy_above_hull_meV_per_atom": 0, "magnetic_order": "none"}, "notes_on_the_results": {"notes": ["By Löwdin's projections, Ir's d orbitals hold 8.02 electrons. These counts move charge from anions to cations, so they compare only between sites with like neighbours, and to about 0.03 electron."]}, "run_times": {"this_property": ["r²SCAN single point with electric field gradients, 2 runs (4 atoms, 800 eV cutoff): 38 s (19×19×19 k-mesh) and 86 s (26×26×26 k-mesh) on 4 vCPUs (AMD EPYC).", "r²SCAN single point (4 atoms, 16×16×16 k-mesh): 11 s on 4 vCPUs (AMD EPYC).", "Together these used 9.0 vCPU-minutes."]}}